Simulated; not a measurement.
{"formula": "Sr2PtAuIn4", "space_group": "Amm2", "property": "Mössbauer parameters", "of": {"nucleus": "197Au"}, "method": {"name": "r²SCAN", "program": "dft", "known_error": "Those of linear gold(I) were 11 to 38% too small, and those of square-planar gold(III) up to 1.9 mm/s off, most of all where the measured one is near zero."}, "notes": ["Spin–orbit coupling is left out, which can move the gradients at and beside Pt, Au and In. In our tests it moved some heavy elements' by next to nothing, and Bi's in Bi₂Se₃ by over half.", "Where the asymmetry is near 1, the signs and Vzz's axis say little.", "The line was fitted to shifts from −1.47 to +2.45 mm/s, so one outside that range may be further off."], "values": {"sites": {"Au": {"isomer_shift_mm_per_s": null, "quadrupole_splitting_mm_per_s": 0.88, "Vzz_1e21_V_per_m2": 7.35, "asymmetry": 0.92, "Vzz_axis": "along c"}}}, "structure": {"cell": {"a": 7.872, "b": 4.549, "c": 11.243}, "sites": [["Sr", "2a", 0, 0, 0], ["Sr", "2b", 0.5, 0, 0.126], ["Pt", "2a", 0, 0, 0.2799], ["Au", "2b", 0.5, 0, 0.8424], ["In", "4c", 0.1918, 0, 0.7115], ["In", "4c", 0.2986, 0, 0.4137]], "relaxed_in": "r²SCAN", "starting_structure": "a calculated one from the Open Quantum Materials Database"}, "ground_state": {"method": "r²SCAN", "program": "dft", "energy_above_hull_meV_per_atom": 7, "magnetic_order": "none"}, "notes_on_the_results": {"notes": ["The parameters are for atoms at rest. Velocities are for the γ ray of 77.3 keV. The splitting has the sign of eQVzz, for the ground level's tabulated quadrupole moment Q of +547 mb (Stone, IAEA, INDC(NDS)-0833, 2021).", "At Au the isomer shift comes out as +4.05 mm/s.", "At Au, a coarser mesh of k-points changes the quadrupole splitting by 0.04 mm/s.", "By Löwdin's projections in the DFT code, Au's d orbitals hold 9.60 electrons, and dxy + dx²−y² − (dxz + dyz)/2 − dz² is −0.03, with z along the axis of Vzz. These counts move charge from anions to cations, so they compare only between sites with like neighbours, and to about 0.03 electron. A positive imbalance makes Vzz more positive, but uneven p orbitals, which aren't counted, often outweigh it.", "The isomer shift is against a source in Pt, from the density at the nucleus by a straight line that is fitted to the measured shifts of 12 sites. It misses those by nearly a fifth of their range, so the shift isn't given as a value."]}, "run_times": {"this_property": ["r²SCAN single point with electric field gradients (8 atoms, 2,160 k-points): 2.0 min on 4 vCPUs (Intel Xeon).", "r²SCAN single point with electric field gradients on a coarser k-mesh as a check (8 atoms, 960 k-points): 83 s on 4 vCPUs (Intel Xeon).", "r²SCAN single point (8 atoms, 540 k-points): 55 s on 4 vCPUs (AMD EPYC).", "Together these used 17 vCPU-minutes."]}}